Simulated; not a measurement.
{"formula": "Mn3Pd12Al", "space_group": "P4/mmm", "property": "electric field gradients and quadrupole couplings", "method": {"name": "r²SCAN", "program": "our DFT code", "known_error": "In our tests on 74 crystals, none a known magnet or with a U, 83 quadrupole couplings lay typically 10% from the measured ones, but small ones can be far off, and in four salts with nearly degenerate d orbitals Fe's Mössbauer splittings were mostly 1.6 to 3 times too large."}, "notes": ["The gradients are for atoms at rest. Vzz is the tensor's principal value of largest size. A coupling is the size of eQVzz/h, for the isotope's tabulated quadrupole moment Q (Stone, IAEA, INDC(NDS)-0833, 2021). A site's number counts its element's sites in the structure's order.", "The gradients are those of the magnetic state, whose order, uneven filling of the orbitals or slight distortion can give a site a gradient or an asymmetry that the structure's symmetry forbids. Where it makes a site's atoms differ, the largest is given. An NQR line leaves out the hyperfine field of that order, which would split it.", "The remaining notes are on the crystal's structure and ground state.", "r²SCAN can give a metal moments that are too large, or that the real one lacks, and can choose the wrong order."], "caution": "Some of these results are doubtful; see the notes after them.", "values": {"sites": {"Mn1": {"Vzz_1e21_V_per_m2": null}, "Mn2": {"Vzz_1e21_V_per_m2": 0.09, "asymmetry": 0.0, "isotope": "55Mn", "quadrupole_coupling_size_MHz": 0.695, "highest_NQR_line_MHz": 0.208}, "Pd1": {"Vzz_1e21_V_per_m2": -1.71, "asymmetry": 0.0, "isotope": "105Pd", "quadrupole_coupling_size_MHz": 27.2, "highest_NQR_line_MHz": 8.17}, "Pd2": {"Vzz_1e21_V_per_m2": -3.6, "asymmetry": 0.0, "isotope": "105Pd", "quadrupole_coupling_size_MHz": 57.4, "highest_NQR_line_MHz": 17.2}, "Pd3": {"Vzz_1e21_V_per_m2": -2.28, "asymmetry": 0.0, "isotope": "105Pd", "quadrupole_coupling_size_MHz": 36.4, "highest_NQR_line_MHz": 10.9}, "Pd4": {"Vzz_1e21_V_per_m2": -2.05, "asymmetry": 0.08, "isotope": "105Pd", "quadrupole_coupling_size_MHz": 32.8, "highest_NQR_line_MHz": 9.82}, "Pd5": {"Vzz_1e21_V_per_m2": -3.29, "asymmetry": 0.18, "isotope": "105Pd", "quadrupole_coupling_size_MHz": 52.5, "highest_NQR_line_MHz": 15.7}, "Al": {"Vzz_1e21_V_per_m2": -0.27, "asymmetry": 0.0, "Vzz_axis": "along c", "isotope": "27Al", "quadrupole_coupling_size_MHz": 0.945, "highest_NQR_line_MHz": 0.284}}}, "structure": {"cell": {"a": 3.9, "c": 15.527}, "sites": [["Mn", "1a", 0, 0, 0], ["Mn", "2g", 0, 0, 0.2518], ["Pd", "1c", 0.5, 0.5, 0], ["Pd", "1d", 0.5, 0.5, 0.5], ["Pd", "2h", 0.5, 0.5, 0.2513], ["Pd", "4i", 0, 0.5, 0.1256], ["Pd", "4i", 0, 0.5, 0.3779], ["Al", "1b", 0, 0, 0.5]], "relaxed_in": "r²SCAN", "starting_structure": "a calculated one from the Alexandria database"}, "ground_state": {"method": "r²SCAN", "program": "our DFT code", "energy_above_hull_meV_per_atom": 16, "magnetic_order": "ferromagnetic", "kind_of_order_is_decided_in_this_method": false}, "notes_on_the_results": {"notes": ["In 10²¹ V/m², Vzz comes out as −0.04 (asymmetry 0.00) at Mn1. That isn't given as a value, since it changes much with the k-points.", "By Löwdin's projections, Al's p orbital along the axis of Vzz holds 0.73 electrons, and the two across it 0.68 each on average. These counts move charge from anions to cations, so they compare only between sites with like neighbours, and to about 0.03 electron. In our tests an imbalance of under 0.2 electron followed the gradient poorly.", "The gradient at Pd1, Pd2, Pd3, Pd4 and Pd5 is what is left of large parts that cancel. In our repeats of gradients over 0.3 × 10²¹ V/m² that passed our other checks, our DFT code's and VASP's sizes differed by over a quarter at 3 of 36 sites of Pd and 12 of 55 of Pt.", "At Mn2, Pd1, Pd2, Pd3, Pd4 and Pd5, a coarser mesh of k-points may change the gradient by up to a quarter, or by 0.04 × 10²¹ V/m² where it is small.", "The remaining notes are on the crystal's structure and ground state.", "The magnetic order is undecided, since the lowest states are too close to rank with confidence."]}, "run_times": {"this_property": ["Our DFT code, r²SCAN single point with electric field gradients, 2 runs (16 atoms, spin-polarised): 54 s (392 k-points) and 83 s (768 k-points) on 16 vCPUs (AMD EPYC).", "Our DFT code, r²SCAN single point (16 atoms, 1,152 k-points, spin-polarised): 2.1 min on 16 vCPUs (AMD EPYC).", "Together these used 71 vCPU-minutes."]}}